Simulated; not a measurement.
{"formula": "NiPt2Zn8", "space_group": "Immm", "property": "optical response and colour of a metal", "method": {"name": "r²SCAN", "program": "dft", "known_error": "In our tests on 21 metals, its reflectance near 633 nm missed the measured one by 4 percentage points in the median, but by 19 to 28 in copper, TiN and AuAl₂, and in an earlier test by 38 in VN."}, "notes": ["The spectrum is that of independent particles, without local fields or spin–orbit coupling. The free electrons' damping isn't calculated, but taken as 0.1 eV. The transitions between bands are smeared by 0.1 eV, and their lifetimes, which would smooth peaks and dips, are left out.", "A reflectance is a flat surface's at normal incidence, and the colour is that of its mirror reflection in daylight. They and ε are means over polarisations. The film is free-standing and has that mean ε, and the sunlight is AM1.5G. The sphere is far smaller than the wavelength, and a value for a range is a mean over photon energy.", "The lowest plasmon is taken as the first energy at which ε₁ rises through zero with an ε₂ under 2, or under 5 if that zero is sharp. The strongest peak of energy loss can lie far higher. Over 8 eV ε₁ often grazes zero, so the plasmon can be many eV wide, and another zero could have counted. Its energy hasn't been tested against measurement."], "values": {"unscreened_plasma_energy_of_free_electrons_eV": 5.85, "least_unscreened_plasma_energy_over_polarisations_eV": 4.64, "polarisation_of_plasmon_and_onset": "along a", "lowest_plasmon_eV": 13.73, "interband_onset_eV": null, "reflectance_percent": {"450 nm": 54, "550 nm": 61, "633 nm": 67, "650 nm": 68}, "permittivity_at_633_nm": {"ε1": -11, "ε2": 19}, "interband_ε2": {"0.5 eV": 70, "0.75 eV": 51, "1 eV": 31, "1.25 eV": 24, "1.5 eV": 34, "2 eV": 18, "3 eV": 12, "5 eV": 7.3}, "plasmonic_quality_−ε1/ε2_at_633_nm": 0.57, "colour_CIELAB": {"L*": 83, "a*": 1, "b*": 7, "C*": 7}, "sunlight_absorbed_by_an_opaque_piece_percent": 32, "daylight_through_a_10_nm_film_percent": 25, "width_of_hyperbolic_range_eV": 0.0, "absorption_of_a_small_sphere_in_water_um2_per_um3": {"400 to 700 nm": 18, "700 to 1350 nm": 3.6}, "mean_interband_ε2_from_800_to_2500_nm": 39}, "structure": {"cell": {"a": 4.051, "b": 6.718, "c": 11.36}, "sites": [["Ni", "2a", 0, 0, 0], ["Pt", "4i", 0, 0, 0.297], ["Zn", "4h", 0, 0.1975, 0.5], ["Zn", "4j", 0.5, 0, 0.1439], ["Zn", "8l", 0, 0.2838, 0.142]], "relaxed_in": "r²SCAN", "starting_structure": "a calculated one from the Alexandria database"}, "ground_state": {"method": "r²SCAN", "program": "dft", "energy_above_hull_meV_per_atom": 38, "magnetic_order": "none"}, "notes_on_the_results": {"notes": ["The free electrons' plasma energy is 5.85 eV (6.7 along a, 6.1 along b and 4.6 along c). The plasmon is given for light polarised along a, where the crystal conducts best. With the transitions between bands, the lowest plasmon lies at 13.73 eV, where that polarisation's ε₁ rises through zero and ε₂, with the free electrons' part, is 1.3.", "Up to 8 eV, the mean ε₂ of the transitions between bands has a local peak of 34 at 1.5 eV. For light polarised along a, the ε₂ of the transitions between bands is already over 1 at 0.3 eV, the lowest energy that is looked at, so no onset is given. A clear window, in which it stays under 1 just above the plasmon, is looked for only where the plasmon lies under 5 eV.", "The absorption of a small sphere of it in water has no strong, clear peak between 0.5 and 5 eV, but rises to 74 μm² per μm³ by 5 eV. The sphere's plasmon needs ε₁ near −3.5 and a small ε₂.", "From 0.98 eV to 1.53 eV, ε₁ is negative for one polarisation and positive for another. But to count as hyperbolic it has to be larger in size than ε₂ in both, and no such range is 0.05 eV wide. Within that stretch it comes nearest at 1.32 eV, where ε is −27 + 25i along a, −15 + 20i along b and 17 + 36i along c."]}, "run_times": {"this_property": ["r²SCAN single point with independent-particle optics (11 atoms, 384 k-points, 142 bands, k·p interpolation between the k-points): 2.5 min on 4 vCPUs (AMD EPYC)."]}}